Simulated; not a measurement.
{"formula": "BaLu2Si3O10", "space_group": "P2_1/m", "property": "band gap", "method": {"name": "HSE06, without phonons or spin–orbit coupling, but for the values that name the coupling", "program": "dft"}, "structure": {"cell": {"a": 5.363, "b": 12.13, "c": 6.787, "beta": 106.75}, "sites": [["Ba", "2e", 0.2403, 0.25, 0.4811], ["Lu", "4f", 0.1541, 0.6004, 0.1812], ["Si", "2e", 0.421, 0.25, 0.0127], ["Si", "4f", 0.3043, 0.5588, 0.7122], ["O", "2e", 0.1242, 0.25, 0.8644], ["O", "2e", 0.6366, 0.25, 0.8889], ["O", "4f", 0.1035, 0.5474, 0.8535], ["O", "4f", 0.1579, 0.6192, 0.4984], ["O", "4f", 0.4415, 0.0566, 0.6929], ["O", "4f", 0.4538, 0.1427, 0.1637]], "relaxed_in": "r²SCAN", "starting_structure": "a calculated one from the Materials Project"}, "values": {"band_gap_eV": 6.58, "gap_type": "direct", "valence_top_at": "Γ", "conduction_bottom_at": "Γ", "least_direct_gap_eV": 6.58, "band_gap_with_spin_orbit_eV": 6.54}, "ground_state": {"method": "r²SCAN", "program": "dft", "energy_above_hull_meV_per_atom": 0, "band_gap_eV": 5.49, "magnetic_order": "none"}, "notes_on_the_results": {"notes": ["The gap with spin–orbit coupling is HSE06's, less the 0.04 eV that the coupling takes from the gap in r²SCAN on this structure."], "on_the_method": {"known_error": "In our tests on 19 crystals other than halides to which it gave over 6 eV, HSE06 missed the measured gap, mostly an edge of absorption, by 0.65 eV on average, and was usually too narrow."}}, "run_times": {"this_property": ["HSE06 single point with band energies (32 atoms, 12 k-points, bands at 6 k-points): 44 s on 16 vCPUs (AMD EPYC).", "r²SCAN+SOC single point with band energies (32 atoms, 24 k-points, with a search for the band edges over many further k-points): 45 s on 16 vCPUs (AMD EPYC).", "Together these used 24 vCPU-minutes.", "Of these, the runs added for a study of the band edges with spin–orbit coupling (methods run: r²SCAN+SOC) used 12 vCPU-minutes.", "A calculation may also rest on runs that weren't added for it."]}}